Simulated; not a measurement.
{"formula": "Sr2PtZnN", "space_group": "P2_1/m", "property": "orbital make-up of the electronic states", "method": {"name": "r²SCAN, with Löwdin's projections of the states", "program": "our DFT code", "known_error": "In our tests on 61 crystals, our DFT code and VASP agreed within 0.05 eV on a centre and 1 point on a share nine times in ten, but another choice of orbitals often changes a share by 10 to 60% of itself, and typically moves a centre by 0.1 eV, or by 0.3 for an early metal's d and 0.7 for a metal's p."}, "notes": ["Our DFT code projects the states on free atoms' orbitals, made orthogonal by Löwdin's method, and our own script averages over energy, so counts and shares are approximate.", "A shell's centre is the mean energy of the middle 80% of its filled states, over all its element's atoms, and its marks are the means around their 10% and 90% points. Its count includes its share of the bonds, so a formally empty shell has one too.", "What a shell has below the lowest energy that is counted, as in the 2s bands of N, O and F, is left out, so its count can be short.", "In our tests against measurement (in arXiv:1505.05245 and arXiv:2007.11150), r²SCAN put the d states of Zn and Cd 1.6 to 3.2 eV too high.", "Energies are from the Fermi level, and states are counted down to −12 eV, or −17 for Zn 3d. A shell may have gaps between its marks, so its centre is a mean and needn't be a level. Weight in a distant band can pull a mark far out, and the centre too.", "Densities of states are of both spins, and are converged to about 5%, except beside narrow peaks and in dips. Those at the Fermi level are averaged over about 0.1 eV, so beside a steep edge they take in its tail.", "The empty d shell of Sr is projected on for the shares, and not for the counts.", "The d shell of Sr is wide enough to take in part of the neighbours' states, so its weight at the Fermi level can be too high.", "These states are calculated without spin–orbit coupling, which would split Pt 5d."], "caution": "Some of these results are doubtful; see the notes after them.", "structure": {"cell": {"a": 6.812, "b": 4.039, "c": 8.508, "beta": 108.62}, "sites": [["Sr", "2e", 0.1697, 0.25, 0.3768], ["Sr", "2e", 0.2075, 0.25, 0.9656], ["Pt", "2e", 0.6852, 0.25, 0.3046], ["Zn", "2e", 0.5313, 0.25, 0.7387], ["N", "2e", 0.8235, 0.25, 0.8282]], "relaxed_in": "r²SCAN", "starting_structure": "a calculated one from the Alexandria database"}, "values": {"filled_shells": {"Pt 5d": {"electrons_per_atom": 9.6, "centre_eV": -2.81, "lower_mark_eV": -3.7, "upper_mark_eV": -2.1}, "Zn 3d": {"electrons_per_atom": 9.9, "centre_eV": -7.41, "lower_mark_eV": -7.5, "upper_mark_eV": -7.0}, "N 2p": {"electrons_per_atom": 4.7, "centre_eV": -2.29, "lower_mark_eV": -4.2, "upper_mark_eV": -1.6}}, "states_at_the_fermi_level_per_eV_per_atom": 0.36, "mean_states_per_eV_per_atom_in_ranges_from_the_fermi_level": {"−1.5 to 0 eV": 0.13, "−0.3 to 0 eV": 0.25, "0 to 0.3 eV": 0.44, "0 to 1.5 eV": 0.47}, "shares_at_the_fermi_level_percent": {"Sr 4d": 34, "N 2p": 16, "Pt 5d": 7, "Zn 3d": 1, "the rest": 41}, "states_at_the_fermi_level_per_eV_per_atom_of_its_element": {"Sr 4d": 0.31, "Pt 5d": 0.12, "Zn 3d": 0.024, "N 2p": 0.3}}, "ground_state": {"method": "r²SCAN", "program": "our DFT code", "energy_above_hull_meV_per_atom": 74, "magnetic_order": "none"}, "notes_on_the_results": {"notes": ["Within 1.5 eV of the Fermi level the density of states, per eV and atom and averaged over about 0.1 eV, is highest (0.66) at +0.90 eV. Within 1.5 eV of the Fermi level it is lowest (0.013) at −1.40 eV.", "The rest of the states lies in shells that aren't named, such as most elements' outer s, or in no orbital, as between the atoms. At the Fermi level it is so large that the named shells are a poor description. Most metals' empty p shells aren't projected on, so their neighbours' counts and shares take in part of that weight."]}, "run_times": {"this_property": ["Our DFT code, r²SCAN single point with density of states, 2 runs (10 atoms, 270 k-points, 1,280-point k-mesh for the density of states): 39 to 42 s each on 16 vCPUs (AMD EPYC).", "Of these, the runs added for the analysis of the shells (methods run: r²SCAN) used 10 vCPU-minutes.", "Of these, the runs added for the analysis of the Fermi level (methods run: r²SCAN) used 11 vCPU-minutes.", "A calculation may also rest on runs that weren't added for it."]}}